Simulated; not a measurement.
{"formula": "Sb", "space_group": "Pm-3m", "property": "plasma frequency and Fermi velocity", "method": {"name": "r²SCAN+rVV10", "program": "The DFT code and BoltzTraP2 26.3.1", "known_error": "In our tests on 28 metals, its plasma frequencies missed the measured ones by 13% in the median and were mostly too high, most of all in the magnets Fe and FeSn, at 1.7 and 2.6 times the measured."}, "notes": ["BoltzTraP2 interpolated the bands from 240 irreducible k-points. The sums over the Fermi surface are at 300 K, without spin–orbit coupling. The plasma frequency is Drude's, unscreened. All electrons are taken to have one mean free path λ, which isn't calculated. Correlations that make electrons heavier are left out.", "The remaining notes are on the crystal's structure and ground state.", "A measured crystal that otherwise matches it is reported with a distortion to a lower symmetry, which the calculated one lacks.", "A real form can lie above another if it is made at high pressure or temperature. DFT can also misrank two forms, as r²SCAN puts rutile above anatase, and hcp Co above bcc."], "caution": "The crystal's structure or ground state is in some doubt; see the notes after the results.", "structure": {"cell": {"a": 3.072}, "sites": [["Sb", "1a", 0, 0, 0]], "relaxed_in": "r²SCAN+rVV10", "starting_structure": "a calculated one from the Materials Project"}, "values": {"plasma_frequency_eV": 10.97, "rms_fermi_velocity_1e5_m_per_s": 16.9, "resistivity_times_mean_free_path_1e-16_ohm_m2": 7.08}, "ground_state": {"method": "r²SCAN+rVV10", "program": "dft", "energy_above_hull_meV_per_atom": 46, "magnetic_order": "none"}, "notes_on_the_results": {"notes": ["The remaining notes are on the crystal's structure and ground state.", "Another structure of this formula, a measured one (COD 9009655) in space group R-3m, whose strongest bonds, judged by their lengths, form layers, lies 45 meV per atom below the crystal."]}, "run_times": {"this_property": ["r²SCAN+rVV10 single point with band energies, 3 runs (1 atom, 1,458 k-points): from 1 s (bands at 110 k-points) to 3 s (bands at 320 k-points) on 4 vCPUs (AMD EPYC), summing to 6 s.", "BoltzTraP2, band interpolation and Boltzmann transport, 2 runs (1 atom, 3 bands): 9 s (110 irreducible k-points) and 11 s (240 irreducible k-points) on 4 vCPUs (AMD EPYC).", "Together these used 1.7 vCPU-minutes."]}}